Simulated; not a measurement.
{"subject": "a clean grain boundary", "material": "HfO2 (monoclinic)", "boundary": "(221) twin boundary", "method": "Plane-wave PAW DFT in our DFT code, at 0 K, without vibrations or spin–orbit coupling. The cell is a periodic bicrystal of 228 atoms, with two equivalent boundaries about 16 Å apart. r²SCAN relaxed its atoms (to 0.01 eV/Å, from a shaken start in place of the program's test for saddles) and its third vector, with the other two held at r²SCAN's bulk lattice. The boundary's energy is the bicrystal's excess over the perfect crystal, on the same k-points in the plane. The work of separation is the energy to part one boundary into two faces in the same repeat, so it has no plastic work and no larger reconstruction. The faces are as the cut leaves them, and may keep part of the boundary. r²SCAN relaxed the faces on a coarser mesh, and their energy is on the bicrystal's. The values in HSE06 and PBEsol are single points on r²SCAN's structures, scaled evenly to each method's own bulk volume. The bicrystal's mesh has 5 k-points (4 in HSE06), a Gaussian smearing of 0.01 eV is extrapolated to none, and the smooth cutoff's middle is 540 eV in r²SCAN, 510 eV in HSE06 and 510 eV in PBEsol. The search for lower electronic states was on for these energies.", "search": "Potentials only proposed the structures. 2,015 trials, many with annealing, varied the grains' slide and the boundary's number of atoms, in one coincidence cell alone, at the crystal's own composition. Most ran on the learned potential NEP89, and the learned potential PET-MAD ranked the best. The first two searches, which were independent, ended on the same energy. r²SCAN relaxed 3 candidates, and this is the lowest that ended soundly, or the simplest within 0.003 J/m² plus 0.7% of it. The cut is the weakest that the potential found among 67 from an anneal on formal charges.", "lab_check": "Too few measurements could be compared to pass or fail our energies of oxides' boundaries. The mean error of r²SCAN was 0.83 J/m² for 2 loosely measured polycrystals, MgO and Al₂O₃ (45% of their size). Two or three ordered boundaries stood for each.", "our_tests": "These are of samples from all our crystals. Of 62 boundaries searched again, about three times as long and from other seeds, 4 fell by 3 to 5% in energy and no other by over 1%. In 30, grains 1.7 times as thick changed the energy by 1.3% on average (at most 6.5%), and the excess volume by 0.03 Å (10% of its mean). Relaxing 13 again, with no symmetry and the program's own tolerances and test for saddles, left 12 within 0.5%, while one grain of the other transformed. On six, VASP's r²SCAN was within 3% of our DFT code's in the work of separation, and in the energy within 4%, or 0.003 J/m² for a twin of 0.02.", "doubts": ["Its work of separation is an upper bound, as a larger repeat or a further search may find a weaker cut."], "geometry": {"relation": "The upper grain is the lower one turned by 180° about the boundary's normal.", "disorientation_deg": 101, "lower_grain's_directions": {"x": "[1-10]"}, "r²SCAN_lattice_constants_A": [5.113, 5.182, 5.295], "r²SCAN_beta_deg": 99.5, "space_group": "P2₁/c", "in_series": ["twins by 180° about the boundary's normal"]}, "boundary_energy_J_m2": {"r²SCAN": 1.711, "HSE06": 1.698, "PBEsol": 1.644}, "work_of_separation_J_m2": {"r²SCAN": 1.39, "HSE06": 1.15, "PBEsol": 1.26}, "agreement": "The methods agree on the sign of the boundary's energy, and span 4% of r²SCAN's value. The methods agree on the sign of the work of separation, and span 17% of r²SCAN's value.", "r²SCAN_plain_faces": {"about": "r²SCAN relaxed the perfect crystal's slab, 14 Å thick or more and in its smallest repeat, at the flat cut on this plane that the potential found weakest. Where the grains' planes differ, it's the mean of their two slabs. Those faces may be polar, and then lie far above the reconstructed ones that a real crystal would have. The work to those faces is the work of that cleaving less the boundary's energy.", "work_of_cleaving_the_perfect_crystal_J_m2": 3.91, "work_of_separation_to_those_faces_J_m2": 2.2}, "r²SCAN_form": {"about": "A bond joins unlike atoms within 2.81 Å, so any between like atoms go uncounted. An atom is disturbed if its nearest shells, of twelve or more atoms, lie, as a root mean square, over a tenth of the shortest bond from their places in either grain. A hole's radius is the distance from its middle to the nearest nucleus. Counts are for one boundary.", "excess_volume_A3_per_A2": 0.28, "repeat_in_coincidence_cells": 1, "repeat's_area_A2": 83.9, "the_boundary's_plane_is": "no mirror or glide plane", "disturbed_atoms_per_nm2": 51.2, "net_bonds_missing_per_nm2": 6.0, "bonds_cut_in_separation_per_nm2": 15.5, "shortest_distances_A": {"bicrystal": {"Hf–Hf": 3.02, "Hf–O": 1.93, "O–O": 2.43}, "bulk": {"Hf–Hf": 3.31, "Hf–O": 2.04, "O–O": 2.53}}, "roomiest_hole's_radius_A": {"bicrystal": 2.18, "bulk": 2.03}}, "r²SCAN_sites": {"about": "The 12 most disturbed of the boundary's unlike sites, and then the bulk's. The bulk's charges and moments are each element's mean.", "columns": ["element", "height_over_the_boundary_A", "in_each_repeat", "bonds", "shortest_bond_A", "mean_bond_A", "voronoi_volume_A3", "bader_charge_e"], "rows": [["Hf", -0.1, 1, 6, 2.02, 2.08, 9.6, 2.68], ["Hf", 0.27, 1, 6, 1.96, 2.18, 11.1, 2.71], ["O", 0.75, 1, 3, 2.04, 2.17, 15.0, -1.36], ["O", -0.36, 1, 3, 1.99, 2.22, 14.6, -1.33], ["Hf", -0.55, 1, 6, 2.02, 2.12, 10.0, 2.73], ["O", 0.57, 1, 4, 2.04, 2.19, 11.3, -1.37], ["Hf", -0.22, 1, 7, 1.93, 2.18, 9.3, 2.63], ["O", -0.57, 1, 3, 2.05, 2.14, 14.2, -1.38], ["Hf", -1.59, 1, 6, 1.99, 2.08, 9.6, 2.7], ["O", -1.69, 1, 4, 2.1, 2.19, 12.2, -1.39], ["O", 1.51, 1, 3, 2.05, 2.11, 14.3, -1.33], ["O", 0.19, 1, 3, 2.03, 2.09, 14.0, -1.34], ["Hf", "bulk", null, 7, 2.04, 2.15, 9.2, 2.73], ["O", "bulk", null, 4, 2.14, 2.2, 12.2, -1.36], ["O", "bulk", null, 3, 2.04, 2.08, 13.2, -1.36]]}, "band_edges_eV": {"about": "The bicrystal's levels are of its sampled k-points alone, which can miss their extremes by tenths of an eV, and a level within about 0.05 eV of an edge can't be told from it. The grains' edges are the perfect crystal's, aligned by the potentials at the atoms in their middles, and where the grains differ, the edge nearer to midgap is taken, and their offset alone narrows the cell's gap. A level beyond its edge, or a gap wider than the crystal's, comes from that sampling or the thin grains, and means only that no level was found in the gap there.", "r²SCAN": {"gap": 4.39, "the_perfect_crystal's_gap": 4.59, "highest_filled_level_over_the_valence_edge": -0.02, "lowest_empty_level_over_the_conduction_edge": -0.06, "upper_grain's_edges_over_the_lower's": 0.16}, "HSE06": {"gap": 5.45, "the_perfect_crystal's_gap": 5.68, "highest_filled_level_over_the_valence_edge": -0.02, "lowest_empty_level_over_the_conduction_edge": -0.07, "upper_grain's_edges_over_the_lower's": 0.18}, "PBEsol": {"gap": 3.88, "the_perfect_crystal's_gap": 3.97, "highest_filled_level_over_the_valence_edge": -0.03, "lowest_empty_level_over_the_conduction_edge": 0.02, "upper_grain's_edges_over_the_lower's": 0.13}}, "r²SCAN_other_forms": [{"repeat_in_coincidence_cells": 1, "boundary_energy_J_m2": 1.734, "excess_volume_A3_per_A2": 0.25}, {"repeat_in_coincidence_cells": 1, "boundary_energy_J_m2": 1.772, "excess_volume_A3_per_A2": 0.23}], "r²SCAN_structure": {"about": "The relaxed bicrystal, in Cartesian Å. One boundary lies at z = 15.95, and the other at about 1.", "cell": [[7.28, 0.0, 0.0], [-2.464, 11.529, 0.0], [1.398, 2.517, 31.897]], "atoms": ["O -0.36 4.78 0.08", "O -0.12 2.16 0.18", "Hf 3.41 7.85 0.38", "O 2.19 9.55 0.46", "Hf 5.01 4.47 0.75", "Hf 1.29 3.52 0.87", "O -1.32 8.17 1.01", "O 3.29 3.44 1.05", "Hf 0.03 6.68 1.19", "O 4.86 11.27 1.22", "O 4.29 0.53 1.27", "O 1.15 5.00 2.11", "O 5.75 5.70 2.18", "Hf -1.55 9.72 2.24", "Hf 2.27 10.34 2.33", "O 3.75 8.85 2.34", "O 1.54 2.10 2.34", "O 5.45 3.02 2.49", "Hf 6.97 1.35 2.70", "Hf 3.61 1.99 2.71", "O 0.38 9.98 2.78", "O 0.82 7.30 2.96", "O 3.50 6.33 3.27", "O 5.13 0.54 3.57", "O -1.97 11.26 3.69", "O 3.21 3.83 3.94", "Hf 1.75 5.46 3.96", "Hf 5.08 4.96 3.96", "O -1.52 8.57 3.98", "O 2.35 9.56 4.39", "Hf 3.85 8.00 4.43", "O -0.21 4.93 4.49", "Hf 0.46 8.56 4.55", "O 0.09 2.08 4.61", "O 2.98 1.33 4.67", "O 1.94 7.13 5.28", "O 4.84 6.36 5.38", "Hf 2.02 11.44 5.53", "Hf -1.42 11.92 5.53", "O 5.16 3.55 5.55", "O 0.10 10.42 5.64", "O 1.79 4.57 5.99", "Hf 3.24 3.02 6.03", "Hf -0.14 3.53 6.06", "O 3.98 11.42 6.11", "O 4.28 8.64 6.37", "O -0.17 7.92 6.46", "O 1.39 2.08 6.82", "O 4.18 1.34 6.93", "Hf 1.38 6.45 7.22", "O 2.05 10.13 7.23", "Hf 5.27 6.97 7.27", "O -0.51 5.41 7.30", "O -1.34 11.10 7.65", "O 3.36 6.42 7.74", "Hf 0.16 9.60 7.77", "Hf 4.03 10.08 7.79", "O 3.70 3.64 7.95", "O 6.53 2.87 8.02", "O 5.56 8.66 8.58", "O 1.11 7.89 8.65", "Hf 0.78 1.45 8.81", "Hf 4.66 1.93 8.83", "O 1.46 5.11 8.86", "O 3.69 11.96 8.95", "O 5.32 6.12 9.30", "Hf 6.83 4.56 9.33", "O 2.76 1.40 9.36", "Hf 3.44 5.08 9.37", "O 0.63 10.19 9.66", "O 3.43 9.44 9.77", "O 4.98 3.61 10.14", "O 0.54 2.89 10.22", "O -1.62 11.64 10.48", "Hf 4.95 8.00 10.54", "Hf 1.57 8.51 10.57", "O 3.03 6.96 10.61", "O 4.71 1.11 10.96", "O -0.34 7.98 11.05", "Hf 3.77 11.14 11.06", "Hf 0.33 11.62 11.07", "O -0.02 5.17 11.22", "O 2.88 4.40 11.32", "O 1.84 10.20 11.92", "O 4.72 9.45 11.98", "Hf 4.36 2.96 12.05", "O 5.02 6.60 12.10", "Hf 0.97 3.53 12.17", "O 2.46 1.97 12.21", "O 6.33 2.96 12.62", "Hf -0.27 6.57 12.63", "Hf 3.07 6.07 12.64", "O 1.61 7.70 12.66", "O 4.32 11.79 12.91", "O -0.31 10.99 13.03", "O 1.32 5.20 13.33", "O 3.99 4.23 13.64", "O 4.43 1.55 13.82", "Hf 1.20 9.54 13.89", "Hf 5.13 10.18 13.89", "O -0.64 8.51 14.10", "O 3.28 9.43 14.26", "O 1.07 2.68 14.26", "Hf 2.55 1.19 14.27", "Hf 6.36 1.81 14.36", "O 6.35 5.83 14.42", "O 3.66 6.53 14.49", "O 0.53 11.00 15.32", "O 4.77 11.79 15.38", "Hf 4.79 4.85 15.40", "O 1.52 8.09 15.55", "O 6.14 3.36 15.59", "Hf 3.52 8.00 15.73", "Hf -0.20 7.06 15.84", "O 2.63 1.98 16.14", "Hf 1.40 3.68 16.22", "O 4.94 9.37 16.42", "O 5.18 6.75 16.52", "O 3.12 4.67 16.69", "O 2.40 10.27 16.83", "O 0.41 5.44 16.88", "Hf 0.84 11.84 17.30", "Hf 4.16 11.30 17.38", "O 2.70 12.75 17.46", "O -0.10 8.22 17.57", "O 3.24 7.46 17.79", "O -1.21 11.80 17.90", "O 0.81 3.12 18.00", "Hf 1.74 8.86 18.11", "Hf 5.25 8.26 18.20", "O 5.31 4.04 18.23", "O 3.89 9.74 18.84", "Hf 3.75 5.35 18.86", "O 0.91 10.52 18.92", "Hf 7.13 4.87 18.93", "O 3.13 1.71 18.95", "O 5.65 6.43 19.13", "Hf 5.03 2.27 19.38", "O 1.77 5.45 19.40", "O 4.10 12.26 19.49", "Hf 1.18 1.69 19.52", "O 1.50 8.24 19.99", "O 5.96 8.92 20.02", "O 6.93 3.23 20.24", "O 3.95 3.94 20.31", "O 3.71 6.67 20.62", "Hf 4.39 10.42 20.74", "O -0.98 11.43 20.83", "Hf 0.49 9.90 20.84", "O 7.13 5.72 21.07", "Hf 1.76 6.69 21.25", "Hf 5.61 7.21 21.26", "O 2.41 10.45 21.27", "O 2.13 13.20 21.40", "O 1.71 2.38 21.50", "O 0.16 8.16 22.10", "O 4.62 8.93 22.12", "Hf 7.48 3.83 22.24", "Hf 3.62 3.34 22.25", "O 2.09 4.85 22.36", "O 4.33 11.72 22.41", "O 5.50 3.92 22.76", "O 0.44 10.72 22.84", "Hf -1.05 12.27 22.87", "Hf 2.35 11.78 22.89", "O 5.13 6.65 23.13", "O 2.35 7.38 23.17", "O 0.83 13.20 23.61", "O 7.71 2.41 23.70", "O 7.42 5.16 23.93", "Hf 0.78 8.85 23.99", "Hf 4.17 8.37 24.02", "O 2.67 9.87 24.11", "O 3.54 4.18 24.38", "Hf 2.05 5.68 24.47", "Hf 5.43 5.20 24.50", "O 6.08 8.88 24.56", "O 5.79 11.63 24.79", "O 2.92 12.37 24.88", "O 3.87 6.67 25.32", "O 1.09 7.40 25.36", "Hf 3.86 2.27 25.61", "Hf 4.80 13.31 25.62", "O 5.77 3.33 25.65", "O 0.72 10.12 25.74", "O 1.89 2.33 26.09", "O 4.12 9.20 26.13", "Hf 2.60 10.71 26.25", "Hf 6.02 10.21 26.25", "O 1.60 5.12 26.38", "O 6.05 5.88 26.40", "O 4.50 11.66 26.99", "O 1.62 12.38 27.10", "O 3.80 3.59 27.23", "Hf 0.61 6.84 27.23", "Hf 4.46 7.36 27.25", "O 6.37 8.33 27.43", "Hf 5.72 4.15 27.66", "O 7.20 2.62 27.67", "Hf 1.82 3.63 27.76", "O 2.50 7.38 27.88", "O 2.27 10.11 28.18", "O 6.56 10.82 28.25", "O 7.53 5.12 28.47", "O 4.71 5.81 28.50", "Hf 5.04 12.36 28.97", "O -0.35 13.32 29.01", "O 4.44 8.60 29.09", "Hf 1.18 11.77 29.11", "O 0.57 7.62 29.37", "O 3.08 12.34 29.54", "Hf 6.36 9.18 29.56", "O 5.31 3.53 29.57", "Hf 2.46 8.69 29.63", "O 2.33 4.31 29.65", "O 0.91 10.01 30.26", "Hf 0.97 5.78 30.30", "Hf 4.48 5.19 30.38", "O 5.40 10.93 30.49", "O 4.96 13.78 30.59", "O 2.97 6.59 30.70", "O 6.31 5.83 30.92", "O 1.05 12.83 31.04", "Hf 2.06 2.75 31.11", "Hf 2.91 13.73 31.19", "O 5.81 8.60 31.61", "O 3.82 3.78 31.66", "O 3.10 9.38 31.80"]}, "run_times": ["search for the boundary's low forms, on the learned potential NEP89 (in LAMMPS) and the learned potential PET-MAD, 2 runs: 2,288 to 2,323 s each on 16 vCPUs (AMD EPYC).", "r²SCAN relaxation of the bulk, in our DFT code (12 atoms): 27 s on 16 vCPUs (AMD EPYC).", "r²SCAN relaxation of one form of the boundary, with single points of it and of the perfect crystal, in our DFT code (228 atoms): 529 s on 32 vCPUs (AMD EPYC 9755).", "r²SCAN relaxation of one form of the boundary, with single points of it and of the perfect crystal, in our DFT code, 2 runs (216 atoms): 604 to 628 s each on 16 vCPUs (AMD EPYC 9755).", "r²SCAN single points of the bicrystal and the perfect crystal, in our DFT code, 3 runs (216 to 228 atoms): 462 to 1,224 s each on 32 vCPUs (AMD EPYC 9755, Intel Xeon).", "search for the weakest cut, on the learned potential PET-MAD (228 atoms): 543 s on 16 vCPUs (AMD EPYC).", "r²SCAN relaxation and single point of the cleaved cell, in our DFT code (228 atoms): 849 s on 32 vCPUs (AMD EPYC).", "search for the weakest cut, by annealing on formal charges and then on the learned potential PET-MAD (228 atoms): 472 s on 16 vCPUs (AMD EPYC).", "r²SCAN relaxation and single point of the cleaved cell, in our DFT code (228 atoms): 54 s on one H100.", "HSE06 relaxation of the bulk, in our DFT code (12 atoms): 187 s on 16 vCPUs (AMD EPYC).", "HSE06 single points of the bicrystal and the perfect crystal, in our DFT code (228 atoms): 213 s on one H100.", "HSE06 single point of the cleaved cell, in our DFT code (228 atoms): 203 s on one H100.", "PBEsol relaxation of the bulk, in our DFT code (12 atoms): 27 s on 16 vCPUs (AMD EPYC).", "PBEsol single points of the bicrystal and the perfect crystal, in our DFT code (228 atoms): 337 s on 32 vCPUs (Intel Xeon).", "PBEsol single point of the cleaved cell, in our DFT code (228 atoms): 23 s on one H100.", "search for the perfect crystal's weakest flat cut, on the learned potential PET-MAD (108 atoms): 259 s on 8 vCPUs (AMD EPYC).", "r²SCAN relaxation and single point of the cleaved cell, in our DFT code (108 atoms): 608 s on 16 vCPUs (Intel Xeon)."]}